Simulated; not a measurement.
{"formula": "SrMg2Bi2", "space_group": "P-3m1", "property": "refractive index and optical absorption", "method": {"name": "r²SCAN with spin–orbit coupling, by independent particles, with the shift that would give HSE06's gap without the coupling, and without excitons, local fields or phonons", "program": "dft", "known_error": "In our tests it missed 15 measured gaps of compounds of Tl, Pb or Bi by 0.4 eV on average, mostly too low, and eight refractive indices were 4% too high."}, "notes": ["Each transition is smeared by 0.1 eV, which limits how well an onset is placed.", "The remaining notes are on the crystal's structure and ground state.", "The ground state's two gaps alone don't show whether spin–orbit coupling has inverted the bands.", "Without spin–orbit coupling, the gap in r²SCAN+rVV10 of a compound of Pb, Bi or Po can be far wider than the real one, as it is in PbTe and Bi₂Te₃.", "With spin–orbit coupling a gap in r²SCAN+rVV10 is usually too narrow, unless the bands are inverted, so it needn't be nearer the real one than the gap without."], "caution": "Some of these results are doubtful; see the notes after them.", "structure": {"cell": {"a": 4.798, "c": 7.936}, "sites": [["Sr", "1a", 0, 0, 0], ["Mg", "2d", "1/3", "2/3", 0.3743], ["Bi", "2d", "1/3", "2/3", 0.7467]], "relaxed_in": "r²SCAN+rVV10", "starting_structure": "a calculated one from the Materials Project"}, "values": {"refractive_index_at_long_wavelengths": 3.4, "electronic_permittivity": 11.6, "refractive_index_at_589_nm": 4.09, "refractive_index_at_589_nm_by_polarisation": {"across c": 4.16, "along c": 3.98}, "birefringence_at_long_wavelengths": 0.04, "birefringence_at_589_nm": 0.177, "abbe_number": null, "onset_of_direct_absorption_at_1_per_μm_eV": 0.83, "onset_above_band_gap_eV": 0.28, "onset_of_direct_absorption_at_10_per_μm_eV": 1.87, "direct_absorption_at_589_nm_per_μm": 21, "efficiency_of_an_ideal_solar_cell_0.5_μm_thick_by_direct_absorption_percent": 14.4}, "ground_state": {"method": "r²SCAN+rVV10", "program": "dft", "energy_above_hull_meV_per_atom": 0, "magnetic_order": "none"}, "notes_on_the_results": {"notes": ["Every transition is moved down by 0.04 eV, which without the coupling would make the least direct gap 1.13 eV, as in HSE06. The coupling narrows r²SCAN's least direct gap by 0.58 eV, to 0.59 eV, which the shift makes 0.55 eV. It narrows r²SCAN's band gap by 0.58 eV, and the same change turns the 1.13 eV in HSE06 into 0.55 eV.", "Some polarisation reaches 1 per μm at 0.55 eV, but from 0.60 to 0.81 eV none does, and only at 0.84 eV do they all. By axis, it is first reached at 0.81 eV across c and 0.55 eV along c.", "Up to 8 eV, the mean ε₂, smoothed, has a peak of 17 at 3.2 eV.", "Light of 589 nm lies above the direct gap, so the index there is the real part of a complex one, which we haven't tested and which can change fast with the wavelength. The mean index rises by 0.1714 from 656 to 486 nm, for an Abbe number of 18.0, which doesn't count, since the crystal absorbs at or near those wavelengths.", "Sunlight (AM1.5G) offers 65.0 mA/cm² above the band gap of 0.55 eV, of which a film 500 nm thick on a mirror, with no reflection at its front, absorbs 55.8. With only the radiative loss of a perfect absorber with that gap, a film's efficiency would be 14.4%.", "Without the coupling, by the same functional and shift, absorption would reach 1 per μm at 1.32 eV, which is 0.19 eV above its band gap of 1.13 eV; at 589 nm the absorption would be 7.2 per μm and the index 4.08; a film's efficiency would be 28.7%.", "A weaker band lies below the main absorption, and the onset at 1 per μm may be either's."]}, "run_times": {"this_property": ["r²SCAN single point, 2 runs (5 atoms): 1 s (75 k-points) and 3 s (288 k-points) on 4 vCPUs (AMD EPYC).", "r²SCAN single point with band energies, 2 runs (5 atoms, 75 k-points): 4 s (bands at 19 k-points) and 10 s (bands at 68 k-points) on 4 vCPUs (Intel Xeon).", "HSE06 single point with band energies (5 atoms, 144 k-points, bands at 1 k-point): 35 s on 16 vCPUs (Intel Xeon).", "r²SCAN+SOC single point with band energies (5 atoms, 75 k-points, with a search for the band edges): 42 s on 16 vCPUs (AMD EPYC).", "r²SCAN+SOC single point with independent-particle optics (5 atoms, 144 k-points, 3,888-point k-mesh for the optics, 68 empty bands): 4.2 min on 16 vCPUs (AMD EPYC).", "r²SCAN single point with independent-particle optics (5 atoms, 144 k-points, 3,888-point k-mesh for the optics, 34 empty bands): 18 s on 16 vCPUs (AMD EPYC).", "r²SCAN single point with independent-particle optics (5 atoms, 144 k-points, 34 empty bands): 3.8 min on 4 vCPUs (AMD EPYC).", "Together these used 1.8 vCPU-hours."]}}